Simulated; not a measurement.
{"what": "the Y 3d and O 1s XPS lines at a defect", "defect": "Y in place of Hf", "place": "0.9 Å into the monoclinic HfO₂ from interface 2, monoclinic HfO₂(001) over amorphous SiO₂", "stack": "monoclinic HfO₂(001) on amorphous SiO₂", "model": "The clean cell has 267 atoms and is 11.5 × 11.6 Å in the plane. It repeats 13 Å of monoclinic HfO₂ and 14 Å of amorphous SiO₂, with no vacuum. The periodic stack has 13 Å of monoclinic HfO₂(001), at its own lattice, and 14 Å of amorphous SiO₂, with two abrupt interfaces and no hydrogen. The glass was melted and quenched between the crystal's faces, with springs to keep the crystal whole, on the learned potential NEP89, and then annealed on the learned potential PET-MAD, while a restraint kept the layers from polarising along the normal. This one was chosen from 8 that r²SCAN relaxed, by their energies, gaps, built-in fields and odd coordinations. r²SCAN aged it by keeping whichever of 377 local disturbances lowered it, and relaxed its atoms and its period. It is one model of many possible local structures.", "method": "XPS binding energies by ΔSCF in VASP 6.6.1, with plane waves to 420 eV and PAW potentials, in the screened hybrid HSE06, the meta-GGA r²SCAN and the GGA PBEsol, each self-consistent. A binding energy is the total energy with one core electron taken from one atom, less the ground state's, with the atoms held. The valence electrons relax about the hole. The hole is spherical and has no spin, and the other core electrons are frozen, so there are no multiplets, spin–orbit splittings, satellites or widths. The structures were relaxed beforehand in our DFT code's HSE06. The runs have the one k-point (¼, ¼, ¼). The electron leaves the cell, and the hole's periodic images are removed by this study's own solution of Komsa and Pasquarello's model, with the layers' calculated optical permittivities. That leaves a lone hole at its nearest interface, with the thick layer on each side going on for ever, and with any layer of under 8.5 Å between them as it is. No layer has free carriers. The defect has the lowest form that a search found near its site, from starts that were built by rule or proposed by learned potentials. It's named as it was built, and its bonds show what it became. Only a few of the added and near atoms have a hole. Most near ones were picked for a bond to an added atom or for the largest change of their potential in our DFT code, so they aren't typical. Each charge has the spin that a search for lower electronic states found in our DFT code, and keeps it with the hole. Of the charges that stayed at the defect, those given are up to three that HSE06 has lowest as the Fermi level crosses the gap of monoclinic HfO₂, with the one at its top, and the neutral one of a bare O vacancy. None under −4 was tried, and those over +4 only for some impurities and added protons. The defect's own images are removed by that model too, with static permittivities, and its cell is lined up with the clean stack at the far atoms. The PAW files are Hf_sv_GW, O, Si_GW and Y_sv. VASP's warning from BRMIX comes once, as a charged cell's run starts from neutral atoms' densities, and is harmless there. Where mixing didn't settle, a run went on by direct minimisation, and any error from FEXCP is that first try's.", "known_errors": "Against measurements, this study's HSE06 values (r²SCAN's at metals) were off on average by 0.32 eV (28.4%) in 55 shifts of atoms at interfaces or defects (with the right sign in 50 of the 51 of 0.3 eV or more), 0.33 eV (12.1%) in 16 shifts between layers (with the right sign in 16 of the 16 of 0.3 eV or more) and 0.42 eV (42% of a typical shift of 1 eV) in 38 lines counted from another element's or from a metal's Fermi level. Our marks are 25% with nine right signs in ten for each of the first two groups, and 0.5 eV for the third. By those, the first misses. Without GeO₂'s values, whose miss led us to change Ge's PAW file, the first group was 0.29 eV (26.6%) off, and the first misses. 49 more measured values have no calculated one. A measured peak's assignment to a bonding is itself often inferred, and some were measured on another shell, as Ga's and Ge's 3d. Of the shifts in the first two groups, O's 12 were 0.50 eV (32.1%) off. As a test of the frozen core, HSE06's shifts between gas molecules were set against all-electron ΔSCF in PySCF: Y 3d was, in one shift, 0.09 eV (8%) too large; O 1s was, on average over 15 shifts, 0.02 eV (1%) off. In r²SCAN, a cell of twice the area moved six shifts in three clean stacks by up to 0.04 eV (4% of a shift of 1 eV), and a 4 × 4 mesh of k-points by up to 0.01. A shift between two layers includes this model's interface dipole. Its error can only be judged from the band offsets, which have the functional's own error too. In our DFT code's HSE06 its barrier for holes from monoclinic HfO₂ into amorphous SiO₂, as a mean over its interfaces, is 0.44 eV (43%) under the median of 2 laboratories' measurements. Over this study's defects the size checks average 0.02, 0.03 and 0.07 eV at charges 0, ±1 and ±2 (about 9, 3 and 6% of the initial-state changes), though far-reaching forms have none. At ±3 and ±4, where few have one, the correction for the defect's images averages 0.4 eV (25%). No higher charge has one, so those are the least sure. ", "notes": ["With the defect in charge +1, some of its carriers may lie in one of the stack's own traps, and not on the defect.", "A hole and its periodic images can pull an empty level under the filled ones, and the lowest state then has electrons in that level, which sudden photoemission need not put there. Where that happened or was likely, or the run didn't settle, the value is instead that of the state which direct minimisation reaches from the ground state's orbitals, with no empty bands, of which VASP warns. That is so in r²SCAN and PBEsol for O131 in charge +1 and O143 in charge +1."], "conventions": "A shift is positive where the binding energy is higher, and counts from a layer's mean line in the clean stack: O 1s from that of the monoclinic HfO₂. A mean line is that of the layer's regular inner atoms, with their mean initial state and the mean screening of up to three of them. A shift's initial-state part is that of the core's Kohn–Sham level in the ground state, and its final-state part is the rest, which comes from how the hole is screened. Each binding energy is calculated as a difference from the same line in a gas, and put on an absolute scale by the measured O 1s at 539.9 eV in H₂O (as given in Huang, J. Chem. Theory Comput., 20, 7990, 2024). A shift uses no measured value. The valence edge of monoclinic HfO₂ is its bulk's, at the layer's middle in the clean stack, in each functional's own bands, and a crystal's includes spin–orbit coupling. Its distance from this cell's last filled level is our DFT code's, with r²SCAN's for PBEsol. A measurement from the Fermi level is higher by that level's height over the edge. An IAO charge is an atom's charge in our DFT code's intrinsic atomic orbitals, in HSE06, without the hole. Atoms keep their numbers in the clean stack. A depth counts from the plane that divides two layers, which an interface's own atoms can lie on either side of. Interface 1 is monoclinic HfO₂(001) under amorphous SiO₂. Interface 2 is monoclinic HfO₂(001) over amorphous SiO₂. Added atoms follow the last. A change is an atom's binding energy with the defect, less its own in the clean stack. Places in Å count from the defect's centre, with z across the layers. A size check is what a cell of twice the area, relaxed again, would add to a line's initial-state part, going by the potential at that atom in our DFT code's HSE06. The values don't include it.", "mean_lines_of_the_clean_stack": [{"line": "O 1s", "layer": "monoclinic HfO₂", "inner_atoms": 50, "of_which_a_hole_counts_in_the_mean": 3, "shift_eV": "the zero", "O 1s binding energy from the valence edge of monoclinic HfO₂, eV": {"HSE06": 527.41, "r²SCAN": 528.12, "PBEsol": 528.53}, "standard_deviation_of_their_initial_state_shifts_in_PBEsol_eV": 0.21, "slope_of_the_layer's_initial_state_shifts_along_z_in_PBEsol_eV_per_nm": 0.04, "part of the line that is screening by the other layers, in the continuum model, eV": 0.05}, {"line": "O 1s", "layer": "amorphous SiO₂", "inner_atoms": 38, "of_which_a_hole_counts_in_the_mean": 3, "shift_eV": {"HSE06": 1.82, "r²SCAN": 1.88, "PBEsol": 1.8}, "O 1s binding energy from the valence edge of monoclinic HfO₂, eV": {"HSE06": 529.23, "r²SCAN": 530.0, "PBEsol": 530.33}, "standard_deviation_of_their_initial_state_shifts_in_PBEsol_eV": 0.17, "slope_of_the_layer's_initial_state_shifts_along_z_in_PBEsol_eV_per_nm": 0.07, "part of the line that is screening by the other layers, in the continuum model, eV": -0.1}], "the_same_atoms_in_the_clean_stack": [{"atom": "O131", "place": "0.8 Å into the monoclinic HfO₂ from interface 2", "bonds_angstrom": {"Hf7": 1.913, "Hf4": 1.932}, "bond_angles_degrees": [136], "iao_charge": -0.69, "O 1s shift, eV": {"HSE06": -0.48, "r²SCAN": -0.42, "PBEsol": -0.43}, "parts_of_PBEsol's_shift_eV": {"initial_state": -0.54, "final_state": 0.11}}, {"atom": "O143", "place": "0.3 Å into the monoclinic HfO₂ from interface 2", "bonds_angstrom": {"Hf2": 1.886, "Hf8": 2.033}, "bond_angles_degrees": [115], "iao_charge": -0.7, "O 1s shift, eV": {"HSE06": -0.76, "r²SCAN": -0.72, "PBEsol": -0.69}, "parts_of_PBEsol's_shift_eV": {"initial_state": -0.74, "final_state": 0.05}}], "with_the_defect": [{"charge": "+1", "net_spin_moment_mu_B": 0, "place": "1.0 Å into the monoclinic HfO₂ from interface 2", "new_bonds_angstrom": {"O101–Y268": 2.74, "O120–Y268": 2.34, "O126–Y268": 2.16, "O131–O143": 1.44, "O131–Y268": 2.44, "O137–Y268": 2.44, "O203–Y268": 2.06, "O209–Y268": 2.29}, "broken_bonds_angstrom": {"Hf3–O234": 2.91}, "atoms_with_a_hole": [{"atom": "Y268", "which": "added", "place": "1.0 Å into the monoclinic HfO₂ from interface 2", "bonds_angstrom": {"O203": 2.06, "O126": 2.157, "O209": 2.285, "O120": 2.336, "O137": 2.44, "O131": 2.443, "O101": 2.737}, "iao_charge": 1.31, "Y 3d binding energy from the valence edge of monoclinic HfO₂, less that of gaseous YF₃ from the vacuum, eV": {"HSE06": -11.18, "r²SCAN": -10.4, "PBEsol": -10.15}, "size_check_eV": -0.11}, {"atom": "O131", "which": "bonded to the added Y", "place": "0.6 Å into the monoclinic HfO₂ from interface 2", "bonds_angstrom": {"O143": 1.441, "Hf7": 2.065, "Y268": 2.443}, "bond_angles_degrees": [105, 107, 141], "iao_charge": -0.43, "O 1s shift, eV": {"HSE06": 2.64, "r²SCAN": 2.64, "PBEsol": 2.54}, "parts_of_PBEsol's_shift_eV": {"initial_state": 2.38, "final_state": 0.16}, "change_eV": {"HSE06": 3.12, "r²SCAN": 3.06, "PBEsol": 2.96}, "parts_of_PBEsol's_change_eV": {"initial_state": 2.92, "final_state": 0.04}, "size_check_eV": -0.1}, {"atom": "O143", "which": "3.1 Å from the defect's centre", "place": "0.3 Å into the monoclinic HfO₂ from interface 2", "bonds_angstrom": {"O131": 1.441, "Hf2": 2.053, "Hf8": 2.65}, "bond_angles_degrees": [96, 99, 121], "iao_charge": -0.39, "O 1s shift, eV": {"HSE06": 2.77, "r²SCAN": 2.72, "PBEsol": 2.58}, "parts_of_PBEsol's_shift_eV": {"initial_state": 2.37, "final_state": 0.21}, "change_eV": {"HSE06": 3.54, "r²SCAN": 3.43, "PBEsol": 3.27}, "parts_of_PBEsol's_change_eV": {"initial_state": 3.11, "final_state": 0.16}, "size_check_eV": -0.08}], "near_atoms_angstrom": {"Y268": [0.0, 0.0, 0.0], "O203": [-0.04, -0.33, -2.03], "O126": [0.01, -1.96, 0.89], "O209": [-0.66, 2.0, -0.88], "O120": [-0.33, 1.62, 1.65], "O137": [-2.33, -0.01, -0.74], "O131": [2.39, -0.41, -0.33], "O101": [-1.9, -0.54, 1.89], "Si180": [-2.11, 1.46, -1.42], "O143": [2.48, -1.8, -0.67], "O99": [2.25, 0.63, 2.36], "Si188": [-0.34, -1.4, -3.13], "O125": [2.23, 2.66, 0.8], "Hf9": [-1.17, 3.32, 0.61], "Hf7": [3.41, 1.06, 0.7], "Hf10": [-3.39, -1.18, 0.61], "Hf14": [-0.97, -2.19, 2.78]}, "PBEsol's initial-state changes of the near atoms' lines, with no hole, eV": {"O203 1s": -0.39, "O126 1s": 0.02, "O209 1s": 0.06, "O120 1s": 0.13, "O137 1s": 0.25, "O131 1s": 2.92, "O101 1s": 0.21, "Si180 2p": 0.22, "O143 1s": 3.11, "O99 1s": 0.53, "Si188 2p": -0.15, "O125 1s": 0.68, "Hf9 4f": 0.19, "Hf7 4f": 0.91, "Hf10 4f": 0.31, "Hf14 4f": 0.13}}, {"charge": "−1", "net_spin_moment_mu_B": 0, "place": "0.9 Å into the monoclinic HfO₂ from interface 2", "new_bonds_angstrom": {"Hf2–O131": 2.39, "O120–Y268": 2.47, "O126–Y268": 2.17, "O131–Y268": 2.23, "O137–Y268": 2.87, "O203–Y268": 2.06, "O209–Y268": 2.27}, "atoms_with_a_hole": [{"atom": "Y268", "which": "added", "place": "0.9 Å into the monoclinic HfO₂ from interface 2", "bonds_angstrom": {"O203": 2.057, "O126": 2.168, "O131": 2.231, "O209": 2.269, "O120": 2.467, "O137": 2.866}, "iao_charge": 1.32, "Y 3d binding energy from the valence edge of monoclinic HfO₂, less that of gaseous YF₃ from the vacuum, eV": {"HSE06": -11.93, "r²SCAN": -11.13, "PBEsol": -10.82}, "size_check_eV": 0.03}, {"atom": "O131", "which": "bonded to the added Y", "place": "0.8 Å into the monoclinic HfO₂ from interface 2", "bonds_angstrom": {"Hf7": 1.923, "Y268": 2.231, "Hf2": 2.39}, "bond_angles_degrees": [104, 109, 130], "iao_charge": -0.77, "O 1s shift, eV": {"HSE06": -0.96, "r²SCAN": -0.91, "PBEsol": -0.87}, "parts_of_PBEsol's_shift_eV": {"initial_state": -0.91, "final_state": 0.04}, "change_eV": {"HSE06": -0.47, "r²SCAN": -0.48, "PBEsol": -0.44}, "parts_of_PBEsol's_change_eV": {"initial_state": -0.37, "final_state": -0.07}, "size_check_eV": 0.03}, {"atom": "O143", "which": "3.6 Å from the defect's centre", "place": "0.2 Å into the monoclinic HfO₂ from interface 2", "bonds_angstrom": {"Hf2": 1.901, "Hf8": 1.992}, "bond_angles_degrees": [116], "iao_charge": -0.7, "O 1s shift, eV": {"HSE06": -1.3, "r²SCAN": -1.24, "PBEsol": -1.17}, "parts_of_PBEsol's_shift_eV": {"initial_state": -1.23, "final_state": 0.06}, "change_eV": {"HSE06": -0.54, "r²SCAN": -0.52, "PBEsol": -0.48}, "parts_of_PBEsol's_change_eV": {"initial_state": -0.49, "final_state": 0.01}, "size_check_eV": 0.03}], "near_atoms_angstrom": {"Y268": [0.0, 0.0, 0.0], "O203": [-0.39, -0.49, -1.96], "O126": [-0.32, -1.96, 0.87], "O131": [2.22, -0.21, -0.16], "O209": [-0.97, 1.89, -0.81], "O120": [-0.65, 1.65, 1.72], "O137": [-2.76, -0.06, -0.76], "O101": [-2.25, -0.51, 1.97], "Si180": [-2.43, 1.4, -1.34], "O99": [1.91, 0.77, 2.51], "Hf7": [3.06, 1.21, 0.83], "O125": [1.83, 2.8, 0.86], "Si188": [-0.7, -1.59, -3.02], "O143": [2.13, -2.82, -0.68], "Hf9": [-1.5, 3.31, 0.64], "Hf14": [-1.26, -2.15, 2.75], "Hf8": [0.73, -3.66, 0.46]}, "PBEsol's initial-state changes of the near atoms' lines, with no hole, eV": {"O203 1s": -0.87, "O126 1s": -0.65, "O131 1s": -0.37, "O209 1s": -0.58, "O120 1s": -0.45, "O137 1s": -0.57, "O101 1s": -0.47, "Si180 2p": -0.45, "O99 1s": -0.12, "Hf7 4f": -0.41, "O125 1s": -0.17, "Si188 2p": -0.57, "O143 1s": -0.49, "Hf9 4f": -0.32, "Hf14 4f": -0.36, "Hf8 4f": -0.57}}], "agreement_of_the_functionals_on_the_changes": {"margin": 0.1, "all methods": {"on_each_atom's_sign": {"agree": 4, "disagree": 0}, "on_each_pair's_order": {"agree": 5, "disagree": 0, "too_close_to_tell": 1}}, "r²SCAN against HSE06": {"on_each_atom's_sign": {"agree": 4, "disagree": 0}, "on_each_pair's_order": {"agree": 5, "disagree": 0, "too_close_to_tell": 1}, "mean_difference": -0.04, "mean_absolute_difference_as_percent_of_the_mean_size": 2.6, "mean_absolute_difference_in_changes_between_atoms_as_percent_of_their_mean_size": 2.8}, "PBEsol against HSE06": {"on_each_atom's_sign": {"agree": 4, "disagree": 0}, "on_each_pair's_order": {"agree": 5, "disagree": 0, "too_close_to_tell": 1}, "mean_difference": -0.085, "mean_absolute_difference_as_percent_of_the_mean_size": 6.8, "mean_absolute_difference_in_changes_between_atoms_as_percent_of_their_mean_size": 7.5}}, "median minutes for one hole on 32 CPUs, with each functional starting from the last one's orbitals": {"PBEsol": 7.8, "r²SCAN": 8.4, "HSE06": 43.3}, "run_times": ["single points of the ground state in VASP, in PBEsol, then r²SCAN, then HSE06, 3 runs (267 atoms): 5,537 to 6,360 s each on 32 vCPUs (AMD EPYC, Intel Xeon).", "single points with a core hole in VASP, in PBEsol, then r²SCAN, then HSE06, 14 runs (267 atoms): 2,764 to 9,034 s each on 32 vCPUs (AMD EPYC, Intel Xeon).", "single points with a core hole and no empty bands in VASP, from PBEsol's ground state, in PBEsol, then r²SCAN, 2 runs (267 atoms): 730 to 2,962 s each on 32 vCPUs (AMD EPYC, Intel Xeon)."]}